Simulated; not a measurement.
{"formula": "NaCl", "space_group": "Fm-3m", "property": "the electronic and static permittivities, Born charges and optical vibrations at Γ", "method": {"name": "the dielectric response, starting from the crystal as relaxed in revPBE", "program": "our DFT code", "run_in": "revPBE", "as_run": ["Our DFT code calculated the response to a field and the vibrations at Γ by perturbation theory in revPBE, for the relaxed crystal."], "by_quantity": ["birefringence: revPBE, of the electrons alone, at long wavelengths; in size", "refractive index: revPBE, of the electrons alone, at long wavelengths"], "in_general": "Perturbation theory gives the electronic permittivity and, except in most magnets, the Born charges. Where it can't take the ground state's functional, another stands in. Harmonic vibrations give the ions' part. Against measurements, r²SCAN's electronic permittivity was typically 5% off (HSE06's 2%), at worst 31% high or 66% low, and the top frequency 3%. Across 120 crystals, r²SCAN's static permittivity was typically 4% off below 20, and 21% above. Our DFT code gives the electrons' response and force constants. A repeat uses VASP. Our own scripts take slopes where runs give only forces or Berry phases, impose symmetry and sum rules, find the modes, and apply Gonze and Lee's formulas."}, "notes": ["Our DFT code calculated the response to a field and the vibrations at Γ by perturbation theory in revPBE, for the relaxed crystal."], "values": {"electronic_permittivity": 2.38, "static_permittivity": 7.6, "refractive_index": 1.541, "birefringence": 0, "lowest_optical_vibration_at_Γ_in_cm⁻¹": 131, "highest_vibration_at_Γ_without_the_longitudinal_shift_in_cm⁻¹": 131, "highest_vibration_at_Γ_with_the_longitudinal_shift_in_cm⁻¹": 234}, "structure": {"cell": {"a": 5.825}, "sites": [["Na", "4a", 0, 0, 0], ["Cl", "4b", 0.5, 0.5, 0.5]], "relaxed_in": "revPBE", "starting_structure": "a measured one from the Crystallography Open Database"}, "notes_on_the_results": {"notes": ["Electronic permittivity ε∞, with the ions held: 2.38. Well below the gap and above the vibrations, the mean gives a refractive index of 1.541.", "Born charges in e, as means over directions: Na +1.12, Cl −1.12.", "Static permittivity, with the ions free and the cell held: 7.59. The ions' part comes from the vibration at 131 cm⁻¹, whose kinetic energy is 61% Na and 39% Cl.", "Optical vibrations at Γ, without the longitudinal shift, in cm⁻¹: 131* (×3). Those marked * are infrared-active. With the field that a long polar wave brings, the highest frequency in any direction is 234 cm⁻¹."]}, "run_times": {"this_calculation": ["Our DFT code, revPBE DFPT Γ-point phonons, permittivity and Born charges with their ground state (2 atoms, 6×6×6 k-mesh): 8 s on 4 vCPUs (Intel Xeon)."]}}